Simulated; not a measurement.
{"formula": "ZnNiAlO4", "space_group": "C2/c", "property": "relaxed structure and formation energy", "method": {"name": "r²SCAN+U (U = 2.4 eV on Ni)", "program": "dft", "known_error": "On oxides and halides with a U in our tests, it missed measured formation enthalpies by 0.03 eV per atom and volumes by 1% on average. Its competing phases and elements may have used any of our builds. Put on one zero, their energies agreed within 0.13 meV per atom in nine of ten, but about one magnetic run in fifty ended in another state."}, "notes": ["A learned potential took the relaxation's first steps, and DFT finished it. No distortion of lower symmetry was looked for, except any that an order of spins or orbitals brings, so the crystal may be unstable against one.", "The hull is built from a list of measured and predicted phases of these elements, in the same method. Most of those were relaxed by a learned potential and then loosely by DFT, which in a few left the potential's cell as it was.", "The energies of the metals with a U, and of O₂, F₂ and Cl₂, each have a shift that is fitted to measured formation enthalpies.", "A label such as O1 counts that element's sites, in the structure's order.", "The formation energy is relative to hcp Zn, Ni's fitted energy, fcc Al and O₂'s fitted energy.", "Our list of phases has no other structure of this formula, so none was compared.", "In our tests on oxides, the gap in r²SCAN with a U missed measured ones by 0.5 eV on average, and was about as often too wide as too narrow.", "r²SCAN+U can choose the wrong magnetic order, or give one to a crystal that really has none.", "With a U, an order of the d orbitals can distort a crystal far more than it really does."], "caution": "Some of these results are doubtful; see the notes after them.", "structure": {"cell": {"a": 8.001, "b": 8.002, "c": 5.756, "beta": 133.04}, "sites": [["Zn", "4e", 0, 0.3816, 0.25], ["Ni", "4c", 0.25, 0.25, 0], ["Al", "4a", 0, 0, 0], ["O", "8f", 0.0113, 0.2339, 0.9935], ["O", "8f", 0.2181, 0.0119, 0.9595]], "relaxed_in": "r²SCAN+U (U = 2.4 eV on Ni)", "before_relaxation": {"source": "a guess, made by putting other elements into a structure that a learned potential had relaxed, and scaling its cell", "space_group": "Imma", "cell": {"a": 5.805, "b": 5.91, "c": 8.292}, "sites": [["Zn", "4e", 0, 0.25, 0.6262], ["Al", "4c", 0.25, 0.25, 0.25], ["Ni", "4a", 0, 0, 0], ["O", "8h", 0, 0.0325, 0.2424], ["O", "8i", 0.231, 0.25, 0.02]]}}, "values": {"formation_energy_eV_per_atom": -2.105, "energy_above_hull_meV_per_atom": 0, "band_gap_eV": 0.4, "gap_is_direct": false, "least_direct_gap_eV": 0.66, "density_g_per_cm3": 5.3, "volume_Å3_per_atom": 9.62, "magnetic_order": "antiferromagnetic", "kind_of_order_is_decided_in_this_method": false, "net_moment_μB_per_formula_unit": 0.0, "dimensions_of_bonding": 3, "is_polar": false, "nearest_neighbours_Å": {"Al–O": 1.88, "Ni–O": 1.89, "Zn–O": 1.94}, "neighbours": {"Zn": "4 O (2 at 1.94 and 2 at 1.96 Å) [ZnO₄ tetrahedron, angles 105 to 116°]", "Ni": "6 O (2 at 1.89, 2 at 1.92 and 2 at 2.09 Å) [NiO₆ octahedron, uneven bonds, angles 81 to 99°]", "Al": "6 O (2 at 1.88, 2 at 1.91 and 2 at 1.94 Å) [AlO₆ octahedron, angles 83 to 97°]", "O1": "1 Al at 1.88 Å, 2 Ni at 1.89 and 2.09 Å and 1 Zn at 1.94 Å", "O2": "2 Al at 1.91 and 1.94 Å, 1 Ni at 1.92 Å and 1 Zn at 1.96 Å"}, "shortest_distances_of_other_pairs_Å": {"Ni–Al": 2.83, "Al–Al": 2.88, "Ni–Ni": 2.93, "Zn–Ni": 3.29, "Zn–Al": 3.33, "Zn–Zn": 3.45}, "lowest_mixture_of_other_formulas": [{"formula": "ZnAl2O4", "space_group": "Fd-3m", "share_of_atoms": 0.5, "formation_energy_eV_per_atom": -2.981, "structure_is_from": "the Materials Project"}, {"formula": "ZnNi2O4", "space_group": "I4_1/a", "share_of_atoms": 0.5, "formation_energy_eV_per_atom": -1.222, "structure_is_from": "the Materials Project"}], "energy_above_that_mixture_meV_per_atom": -3}, "notes_on_the_results": {"notes": ["The lowest orders lie so close that the rougher and the final runs rank them differently, so the kind of order isn't decided.", "The crystal's relaxation began in space group Imma with 14 atoms in the primitive cell, and didn't keep that symmetry.", "Through its 4 O, Zn shares corners with 6 Ni and 6 Al. Through its 6 O, Ni shares edges with 2 Ni and 4 Al, and corners with 6 Zn. Through its 6 O, Al shares edges with 4 Ni and 2 Al, and corners with 6 Zn.", "Against the structure on which the magnetic orders were first compared, the lowest one's relaxation strains the crystal by up to 3.0% and shifts atoms by up to 0.07 Å.", "Occupations of the d shells' natural orbitals, out of 1 for each spin, with U = 2.4 eV on Ni: Ni, majority 1.00 × 3, 0.99, 0.61 and minority 1.00 × 2, 0.99, 0.35, 0.24.", "The electrons with a U may settle in several states, and this is the lowest that a search found in this cell. The orbitals with a U have less symmetry than the starting structure, and the atoms were free to follow.", "The band gap is indirect, from Γ to a point near k = (0.98, 0, −0.28). The least direct gap lies at a point near k = (0.98, 0, −0.71). Here k is in the reciprocal axes of the conventional cell."]}, "run_times": {"relaxation_and_ground_state": ["The learned potential PET-OMat, first guess at the structure, which DFT may not use (14 atoms): 10 s on 4 vCPUs (AMD EPYC).", "r²SCAN+U single point, 13 runs (14 atoms): from 10 s (4×4×4 k-mesh, spin-polarised) to 28 s (256 k-points, spin-polarised, light settings) on 4 vCPUs (AMD EPYC), summing to 3.8 min.", "r²SCAN+U single point, 33 runs (spin-polarised): from 8 s (14 atoms, 5×5×5 k-mesh, light settings) to 66 s (56 atoms, 216 k-points) on 16 vCPUs (AMD EPYC), summing to 14 min.", "r²SCAN+U search for the lowest filling of the orbitals, 4 runs (spin-polarised, light settings): from 22 s to 44 s (both of those: 14 atoms, 16 k-points) on 4 vCPUs (AMD EPYC), summing to 2.2 min.", "r²SCAN+U relaxation, 11 runs (spin-polarised): from 14 s (14 atoms, 300 k-points, 2 steps) to 5.0 min (28 atoms, 432 k-points, 5 steps) on 16 vCPUs (AMD EPYC), summing to 13 min.", "r²SCAN+U single point with band energies, 3 runs (14 atoms, 300 k-points, spin-polarised): from 31 s (bands at 23 k-points) to 66 s (bands at 456 k-points) on 16 vCPUs (AMD EPYC), summing to 2.4 min.", "Together these used 8.2 vCPU-hours."]}}